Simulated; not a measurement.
{"formula": "Nb2PdPt", "space_group": "Cmmm", "property": "relaxed structure and formation energy", "method": {"name": "r²SCAN", "program": "dft", "known_error": "On alloys and other crystals with few anions or none in our tests, it missed measured formation enthalpies by 0.05 eV per atom and volumes by 1.5% on average. Its competing phases and elements may have used any of our builds. Put on one zero, their energies agreed within 0.13 meV per atom in nine of ten, but about one magnetic run in fifty ended in another state."}, "notes": ["A learned potential took the relaxation's first steps, and DFT finished it. No distortion of lower symmetry was looked for, except any that an order of spins or orbitals brings, so the crystal may be unstable against one.", "The values with spin–orbit coupling rest on a further run, with no atom moved. All the others leave it out.", "The hull is built from a list of measured and predicted phases of these elements, in the same method. Most of those were relaxed by a learned potential and then loosely by DFT, which in a few left the potential's cell as it was.", "In our tests the cohesive energies of 22 transition metals missed by 0.4 eV per atom on average, and a compound carries its elements' errors in proportion.", "The states at the Fermi level are averaged over about 0.1 eV.", "The formation energy is relative to bcc Nb, fcc Pd (ferromagnetic in r²SCAN, unlike the real metal; the moments lower that metal by about 10 meV per Pd atom) and fcc Pt.", "Our list of phases has no other structure of this formula, so none was compared."], "structure": {"cell": {"a": 5.612, "b": 8.203, "c": 2.802}, "sites": [["Nb", "4e", 0.25, 0.25, 0], ["Pd", "2c", 0.5, 0, 0.5], ["Pt", "2d", 0, 0, 0.5]], "relaxed_in": "r²SCAN", "before_relaxation": {"source": "a calculated one from the Alexandria database", "space_group": "Cmmm", "cell": {"a": 5.67, "b": 8.261, "c": 2.814}, "sites": [["Nb", "4e", 0.25, 0.25, 0], ["Pd", "2c", 0.5, 0, 0.5], ["Pt", "2d", 0, 0, 0.5]]}}, "values": {"formation_energy_eV_per_atom": -0.513, "energy_above_hull_meV_per_atom": 31, "cohesive_energy_eV_per_atom": 6.17, "band_gap_eV": 0.0, "states_at_fermi_level_per_eV_per_atom": 0.69, "unenhanced_sommerfeld_coefficient_mJ_per_K2_per_mol_of_atoms": 1.62, "density_g_per_cm3": 12.55, "volume_Å3_per_atom": 16.12, "magnetic_order": "none", "formation_energy_with_spin_orbit_eV_per_atom": -0.512, "band_gap_with_spin_orbit_eV": 0.0, "states_at_fermi_level_with_spin_orbit_per_eV_per_atom": 0.68, "dimensions_of_bonding": 3, "is_polar": false, "nearest_neighbours_Å": {"Nb–Nb": 2.8, "Pd–Pd": 2.8, "Pt–Pt": 2.8}, "neighbours": {"Nb": "4 Nb (2 at 2.80 and 2 at 2.81 Å), 4 Pd at 2.85 Å and 4 Pt at 2.85 Å [cuboctahedron]", "Pd": "2 Pd at 2.80 Å, 2 Pt at 2.81 Å and 8 Nb at 2.85 Å [cuboctahedron]", "Pt": "2 Pt at 2.80 Å, 2 Pd at 2.81 Å and 8 Nb at 2.85 Å [cuboctahedron]"}, "lowest_mixture_of_other_formulas": [{"formula": "NbPd2", "space_group": "Immm", "share_of_atoms": 0.375, "formation_energy_eV_per_atom": -0.436, "structure_is_from": "the Materials Project"}, {"formula": "NbPt", "space_group": "P4/mmm", "share_of_atoms": 0.375, "formation_energy_eV_per_atom": -0.71, "structure_is_by_analogy": true}, {"formula": "Nb3Pt", "space_group": "Pm-3n", "share_of_atoms": 0.25, "formation_energy_eV_per_atom": -0.457, "structure_is_from": "the Materials Project"}], "energy_above_that_mixture_meV_per_atom": 31}, "notes_on_the_results": {"notes": ["No lower state came from starting with parallel or opposed spins."]}, "run_times": {"relaxation_and_ground_state": ["The learned potential PET-MAD, first guess at the structure, which DFT may not use (4 atoms): 12 s on 4 vCPUs (AMD EPYC).", "r²SCAN single point, 11 runs: from 6 s (4 atoms, 600 k-points, light settings) to 17 s (8 atoms, 300 k-points, spin-polarised, light settings) on 4 vCPUs (AMD EPYC), summing to 2.0 min.", "r²SCAN relaxation (4 atoms, 600 k-points, 5 steps): 16 s on 4 vCPUs (AMD EPYC).", "r²SCAN relaxation (4 atoms, 3,072 k-points, 5 steps): 18 s on 16 vCPUs (AMD EPYC).", "r²SCAN single point with band energies (4 atoms, 672 k-points, bands at 501 k-points): 14 s on 4 vCPUs (AMD EPYC).", "r²SCAN single point with density of states (4 atoms, 2,000 k-points): 20 s on 4 vCPUs (AMD EPYC).", "r²SCAN+SOC single point with density of states (4 atoms, 2,000 k-points): 17 s on 16 vCPUs (AMD EPYC).", "Together these used 22 vCPU-minutes."]}}